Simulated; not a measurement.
{"property": "the formation energy and dipole of a step, from a vicinal face", "crystal": "NiAl, in the B2 structure", "terrace": "(110)", "step": "the step along [1-10]", "vicinal_face": "(4 4 -1)", "PBEsol_sizes_ang": {"terraces' width": 11.45, "step's period": 4.05, "step's height": 2.02}, "series": ["The step along [1-10] on NiAl(110), by the terraces' width", "The step along [1-10] between (110) terraces, on the (4 4 -1) faces of B2 crystals, by the crystal"], "method": "Plane-wave PAW DFT in VASP 6.6.1, in r²SCAN+rVV10, PBEsol, RPBE and LDA, with the datasets Al and Ni (made for PBE), a cutoff of 400 eV and 0.3 eV of first-order Methfessel–Paxton smearing, from which the energies are extrapolated to none. In rVV10, b is 11.95. PBEsol relaxed the atoms, keeping their symmetry, until no force passed 0.010 eV/Å, with rough real-space projectors and 16 k-points in the whole zone. Each method's energy is a single point on that structure, stretched to the method's own bulk lattice, on 85 k-points in PBEsol and as dense a mesh in the others. Each slab's energy includes a small correction for the truncation of its Ewald sum. The runs have no spin. There is no spin–orbit, zero-point or thermal term. No reconstruction was tried, though some real faces and edges have one.", "definitions": "A vicinal face is a regular staircase of terraces and steps, each one layer high. The step's energy is the face's energy less that of its terraces, for each period or length of step, so it includes the steps' interaction at this spacing. The terraces' part is read from a straight line through the energies of relaxed flat slabs of 4 to 13 layers, whose single points have 924 k-points, at as many Ni atoms for the area projected on the terrace. That fit, and the mean that gives the terrace's work function, weight the thicker slabs more. The edge can end at different rows of atoms, and 2 such endings are given, from the lowest in PBEsol up. No edge with partly filled rows or swapped atoms was tried. An edge with more or less Al has an energy that depends on the chemical potentials. It's given midway between the limits that the pure elements set at 0 K, and at each limit, though other compounds may narrow that range. The dipole is the fall in the work function from the flat terrace's, times the face's area for each period of step and the vacuum's permittivity, and is positive with its positive end outward. Each slab was cut from the bulk crystal with a centre of inversion, so that its two faces are alike, and no atom is held. Lengths are in Å, and atoms are listed from the outermost in. Neighbours are those within 2.98 Å as cut. An atom's move and the mean change in its distances to them are from the slab as cut. Its d centre is the mean energy of its filled d states, relative to the Fermi level.", "known_errors": "This method missed our check against 13 measured step energies, some of which are free energies at high temperature. r²SCAN+rVV10's median error was 17% (PBEsol 11%, LDA 14%, RPBE 41%), within our mark of 20%, but only 61% of clearly different pairs came in the right order, where we asked for 80%. Its eight values on Cu, Ag, Pt and Pb were all within 20%, and two on TiN(100) within 31%. On Nb(110) it was five times the measured value, whose surface probably held oxygen. Its dipoles were 28% under the measured one on Cu(111), and 76% under on Pt(111). In PBEsol tests, steps' energies on Cu(111), Cu(100), Ru(0001), Mo(110) and Ir(111) stayed within ±1.5% in slabs 16 to 24 Å thick. Al's were up to 17% higher at 18 Å than at 24 Å with a denser k-mesh and wider smearing, and their dipoles were up to 3.5 times as large, or of the other sign. From 24 to 36 Å, four of Al's then stayed within ±3%, though their dipoles still moved by 10 to 28%. One on Ir(110) varied by ±9% from 18 to 30 Å, one on Pb(100) by ±10% from 18 to 24 Å, and one on Pb(111) by ±13% from 18 to 36 Å. On wide terraces of Cu and Ag, a k-mesh 1.7 times as dense each way moved them by 1 to 3%. Relaxing in each method moved those on Cu, Ru, Mo and TiN(100) by at most 0.5%. None of 13 steps found a lower structure when shaken in a cell twice as long.", "endings": [{"ending": "the first, in which the atom with fewest neighbours is Al, with 7, and each period has 0.5 more Al atoms than the crystal and its terraces would have", "step_energy_meV_per_period": {"r²SCAN+rVV10": 487, "PBEsol": 467, "RPBE": 469, "LDA": 442}, "step_energy_meV_per_ang": {"r²SCAN+rVV10": 120.6, "PBEsol": 115.3, "RPBE": 113.8, "LDA": 110.3}, "agreement": "The methods agree on its sign, and their range is 10% of their mean.", "step_energy_at_the_Ni-rich_limit_meV_per_period": {"r²SCAN+rVV10": 832, "PBEsol": 806, "RPBE": 791, "LDA": 797}, "step_energy_at_the_Al-rich_limit_meV_per_period": {"r²SCAN+rVV10": 143, "PBEsol": 127, "RPBE": 147, "LDA": 88}, "changes_in_PBEsol's_energy_per_period_in_numerical_checks": {"a slab about 13 Å thick in place of 18": "-16 meV (3%)", "a k-mesh about 1.25 times as coarse each way": "-2 meV (0%)", "the two flat slabs of the nearest thicknesses in place of the line through all": "-4 meV (1%)"}, "trial_with_spin": "In r²SCAN+rVV10, on the relaxation's k-mesh and begun with 1 μB on each transition-metal atom, the thinner slab kept no moment over 0.05 μB.", "vicinal_face's_surface_energy_J_per_m2": {"r²SCAN+rVV10": 2.15, "PBEsol": 1.944, "RPBE": 1.572, "LDA": 2.013}, "vicinal_face's_work_function_eV": {"r²SCAN+rVV10": 4.73, "PBEsol": 4.65, "RPBE": 4.49, "LDA": 4.8}, "step_dipole_debye_per_period": {"r²SCAN+rVV10": 0.226, "PBEsol": 0.223, "RPBE": 0.186, "LDA": 0.233}, "change_in_PBEsol's_dipole_on_the_thinner_slab": "-0.012 debye (5%)", "in_PBEsol": {"missing_neighbours_per_period_beyond_the_terraces'": 4.0, "fall_in_the_step's_energy_by_relaxation_meV_per_period": 48, "slab": {"face": "(4 4 -1)", "atoms": {"Al": 36, "Ni": 35}, "thickness_in_the_terrace's_layers": 8.8, "cell_ang": [[4.049, 0.0, 0.0], [2.024, 11.629, 0.0], [0.0, 0.0, 29.4]], "upper_face's_atoms_that_lack_neighbours": ["Al at 2.02 2.74 23.30; 7 neighbours; moved by +0.00 -0.07 -0.12; bonds -1.5%", "Ni at 4.05 1.33 23.00; 9 neighbours; moved by +0.00 -0.08 -0.17; bonds -1.9%; d centre -2.01 eV", "Al at 2.02 -0.05 22.99; 10 neighbours; moved by +0.00 -0.05 +0.07; bonds +0.9%", "Ni at 2.02 10.23 22.55; 10 neighbours; moved by +0.00 +0.01 -0.13; bonds -1.7%; d centre -1.98 eV", "Al at 4.05 8.80 22.51; 10 neighbours; moved by +0.00 -0.01 +0.08; bonds +0.7%", "Ni at 2.02 7.45 22.09; 10 neighbours; moved by +0.00 +0.05 -0.09; bonds -1.4%; d centre -1.97 eV", "Al at 4.05 6.01 22.06; 10 neighbours; moved by +0.00 +0.02 +0.13; bonds +1.0%", "Ni at 2.02 4.65 21.67; 11 neighbours; moved by +0.00 +0.07 -0.01; bonds -0.4%; d centre -2.17 eV", "Al at 4.05 3.23 21.51; 13 neighbours; moved by +0.00 +0.06 +0.08; bonds +0.1%"]}}}, {"ending": "the second, in which the atom with fewest neighbours is Ni, with 7, and each period has 0.5 fewer Al atoms than the crystal and its terraces would have", "step_energy_meV_per_period": {"r²SCAN+rVV10": 971, "PBEsol": 898, "RPBE": 699, "LDA": 952}, "step_energy_meV_per_ang": {"r²SCAN+rVV10": 240.3, "PBEsol": 221.8, "RPBE": 169.6, "LDA": 237.3}, "agreement": "The methods agree on its sign, and their range is 31% of their mean.", "step_energy_at_the_Ni-rich_limit_meV_per_period": {"r²SCAN+rVV10": 627, "PBEsol": 558, "RPBE": 377, "LDA": 597}, "step_energy_at_the_Al-rich_limit_meV_per_period": {"r²SCAN+rVV10": 1315, "PBEsol": 1238, "RPBE": 1022, "LDA": 1307}, "changes_in_PBEsol's_energy_per_period_in_numerical_checks": {"a slab about 13 Å thick in place of 18": "+2 meV (0%)", "a k-mesh about 1.25 times as coarse each way": "-3 meV (0%)", "the two flat slabs of the nearest thicknesses in place of the line through all": "-1 meV (0%)"}, "trial_with_spin": "In r²SCAN+rVV10, on the relaxation's k-mesh and begun with 1 μB on each transition-metal atom, the thinner slab kept no moment over 0.05 μB.", "vicinal_face's_surface_energy_J_per_m2": {"r²SCAN+rVV10": 2.315, "PBEsol": 2.091, "RPBE": 1.647, "LDA": 2.19}, "vicinal_face's_work_function_eV": {"PBEsol": 4.74, "RPBE": 4.54, "LDA": 4.91}, "step_dipole_debye_per_period": {"PBEsol": 0.111, "RPBE": 0.118, "LDA": 0.088}, "left_out": "That work function and the dipole aren't given in r²SCAN+rVV10, where the runs met their tolerance on the energy before the densities had settled enough for those.", "change_in_PBEsol's_dipole_on_the_thinner_slab": "-0.001 debye (1%)", "in_PBEsol": {"missing_neighbours_per_period_beyond_the_terraces'": 4.0, "fall_in_the_step's_energy_by_relaxation_meV_per_period": 240, "slab": {"face": "(4 4 -1)", "atoms": {"Ni": 36, "Al": 35}, "thickness_in_the_terrace's_layers": 9.0, "cell_ang": [[4.049, 0.0, 0.0], [2.024, 11.629, 0.0], [0.0, 0.0, 29.4]], "upper_face's_atoms_that_lack_neighbours": ["Ni at 4.05 2.60 23.17; 7 neighbours; moved by +0.00 -0.22 -0.25; bonds -5.3%; d centre -1.55 eV", "Al at 2.02 1.33 23.17; 9 neighbours; moved by +0.00 -0.08 +0.00; bonds +0.0%", "Ni at 0.00 -0.06 22.76; 10 neighbours; moved by +0.00 -0.06 -0.16; bonds -2.1%; d centre -1.96 eV", "Al at 4.05 10.19 22.74; 10 neighbours; moved by +0.00 -0.03 +0.06; bonds +0.5%", "Ni at 2.02 8.85 22.31; 10 neighbours; moved by +0.00 +0.04 -0.11; bonds -1.9%; d centre -1.99 eV", "Al at 4.05 7.43 22.28; 10 neighbours; moved by +0.00 +0.03 +0.10; bonds +0.6%", "Ni at 2.02 6.10 21.86; 10 neighbours; moved by +0.00 +0.11 -0.07; bonds -1.5%; d centre -1.96 eV", "Al at 4.05 4.63 21.84; 11 neighbours; moved by +0.00 +0.05 +0.16; bonds +1.4%", "Ni at 2.02 3.23 21.51; 13 neighbours; moved by +0.00 +0.06 +0.08; bonds +0.3%; d centre -2.04 eV"]}}}], "terrace's_surface_energy_J_per_m2": {"r²SCAN+rVV10": 2.014, "PBEsol": 1.813, "RPBE": 1.44, "LDA": 1.889}, "terrace's_work_function_eV": {"r²SCAN+rVV10": 4.91, "PBEsol": 4.83, "RPBE": 4.63, "LDA": 4.99}, "crystal's_formation_energy_eV_per_formula_unit": {"r²SCAN+rVV10": -1.38, "PBEsol": -1.36, "RPBE": -1.29, "LDA": -1.42}, "bulk_lattices_ang": {"r²SCAN+rVV10": {"a": 2.857}, "PBEsol": {"a": 2.863}, "RPBE": {"a": 2.916}, "LDA": {"a": 2.837}}, "run_times": ["r²SCAN+rVV10 fit of a bulk lattice, in VASP, 3 runs (1 to 2 atoms): 113 to 470 s each on 16 vCPUs (AMD EPYC).", "PBEsol fit of a bulk lattice, in VASP, 3 runs (1 to 2 atoms): 15 to 123 s each on 16 vCPUs (AMD EPYC).", "RPBE fit of a bulk lattice, in VASP, 3 runs (1 to 2 atoms): 18 to 62 s each on 16 vCPUs (AMD EPYC, Intel Xeon).", "LDA fit of a bulk lattice, in VASP, 3 runs (1 to 2 atoms): 18 to 122 s each on 16 vCPUs (AMD EPYC).", "PBEsol relaxation of a slab, in VASP, 4 runs (51 to 71 atoms): 356 to 1,097 s each on 32 vCPUs (AMD EPYC, Intel Xeon).", "r²SCAN+rVV10 single point of a slab, in VASP, 4 runs (51 to 71 atoms): 559 to 4,263 s each on 32 vCPUs (AMD EPYC).", "PBEsol relaxation of a slab, in VASP, 10 runs (8 to 26 atoms): 165 to 1,260 s each on 16 vCPUs (AMD EPYC, Intel Xeon).", "r²SCAN+rVV10 single point of a slab, in VASP, 11 runs (8 to 26 atoms): 833 to 7,046 s each on 16 vCPUs (AMD EPYC, Intel Xeon).", "PBEsol single point of a slab, in VASP, 6 runs (51 to 71 atoms): 899 to 3,357 s each on 32 vCPUs (AMD EPYC).", "PBEsol single point of a slab, in VASP, 10 runs (8 to 26 atoms): 164 to 2,080 s each on 16 vCPUs (AMD EPYC).", "RPBE single point of a slab, in VASP, 2 runs (71 atoms): 2,268 to 2,424 s each on 32 vCPUs (AMD EPYC).", "RPBE single point of a slab, in VASP, 10 runs (8 to 26 atoms): 208 to 2,611 s each on 16 vCPUs (AMD EPYC).", "LDA single point of a slab, in VASP, 2 runs (71 atoms): 1,724 to 1,805 s each on 32 vCPUs (Intel Xeon).", "LDA single point of a slab, in VASP, 10 runs (8 to 26 atoms): 182 to 2,411 s each on 16 vCPUs (AMD EPYC, Intel Xeon)."]}